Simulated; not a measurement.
{"property": "capture of carriers at a defect's level", "host": "monoclinic HfO₂", "formula": "HfO2", "space_group": "P2_1/c", "defect": "Ba on a site of Hf next to La on a site of Hf", "symbol": "Ba_Hf–La_Hf", "level": "(0/-1)", "series": ["Capture at the levels of Ba_Hf–La_Hf in monoclinic HfO₂", "Capture at the (0/-1) level of Ba_Hf in monoclinic HfO₂, alone and with a neighbouring defect", "Capture at the (0/-1) level of La_Hf in monoclinic HfO₂, alone and with a neighbouring defect"], "method": "Every value is calculated by DFT, and not measured, in our plane-wave PAW DFT code. Each is under its method's name: the screened hybrid HSE06; DD-r²SCAN, which is r²SCAN with a share of 1/ε∞ = 0.22 of unscreened exact exchange; the middle-range hybrid HISS; or plain r²SCAN, whose gap is too narrow. The cell has 144 sites, on r²SCAN's lattice, with one mean-value k-point and smooth cutoffs centred on 510 eV (HSE06 and HISS) and 540 eV (DD-r²SCAN and r²SCAN). Each charge's start came from a search of many sites, shapes and spins in r²SCAN and HSE06, on an earlier build. HSE06 relaxed those starts. To find two states that a downhill path joins, one charge's structure is then given the other charge and relaxed. Each method relaxed both states at those spins, and followed each along the line through the minima, with closed shells kept unpolarised. Lower electronic states were searched for at both minima's structures, and not at the other points. The points take a looser SCF tolerance than the default, which moved a test's energy by under 0.2 meV. Where the carrier leaves its orbital on the defect, the difference of the two curves is extended as a straight line. Levels have Kumagai and Oba's correction (Phys. Rev. B 89, 195205), and count from that method's own band edges. The ions beyond the cell are added, as a second vibration that a point charge displaces, to the relaxation energies, Huang–Rhys factors, light, barriers and cross-sections. Cross-sections follow Alkauskas, Yan and Van de Walle (Phys. Rev. B 90, 075202), on each method's anharmonic curves. All take HSE06's electron–phonon coupling with the bands within 26 meV of the edge, uncorrected for the cell's charge, and a point charge's Sommerfeld factor at HSE06's harmonic mean mass. That analysis is by our own code. There is no spin–orbit coupling, dispersion term, vibrational entropy or narrowing of the gap by vibrations.", "lab_check": {"result": "This kind missed most of the marks that were set before it was compared with measurements. Only its levels passed. The figures are HSE06's, mostly for Si, Ge and GaN, and no gate oxide or silicon nitride was checked.", "levels": "Passed in HSE06 and DD-r²SCAN, and missed in the other two. 55 of 57 were found, and missed by 0.13 eV on average (10% of the gap), and by up to 0.67. DD-r²SCAN's missed by 0.13, HISS's by 0.18 and r²SCAN's by 0.28. Differences within a host missed by 0.14 eV, which is 90% of their mean size, though those over 0.2 eV had the right sign in 93% of pairs. The only three in oxides (Ga₂O₃ and ZnO) were all about 0.4 eV too shallow (34 to 71% of their depth). HSE06's gaps of GaN and AlN are 8% too narrow, and the other hybrids' 5 to 16% too wide. Oxides' gaps may be further off.", "relaxation_energies": "Missed. 20 were too large by 0.17 eV on average (53% of the measured mean), as an offset and not a factor, and the other hybrids' were larger still. In GaN about 0.07 eV of that comes from how the measured ones are defined. Changes within a host were good to 28%, and those over 0.1 eV had the right sign in 96% of pairs. Ten phonon energies were 37% too low, largely as they leave out the ions beyond the cell.", "light": "Missed. All 16 energies were too low, by 0.45 eV on average (17%; DD-r²SCAN's missed by 12% and HISS's by 11%) and by up to 1.3 in ZnO, though changes over 0.2 eV within a host all had the right sign. Ten widths in GaN were within 11% on average, but their order was unreliable.", "cross_sections": "Missed badly. 30 of 44 got a value. The 16 that release under three times their relaxation energy were off by a median factor of 10, and by up to 10⁵. The other 14 were off by a median factor of about 6,000, and by up to 10¹⁰ or more, nearly all too low, as were all 7 at attractive centres.", "barriers": "Missed. The cross-sections' own had a value for only 11, which missed by 0.02 eV on average, or as much as their size. Of the 16 classical barriers on the curves, 8 were under 0.1 eV, and the rest were 0.12 to 2.3 eV. So a high barrier or a small cross-section here doesn't show that the real capture is slow."}, "known_error": "A random sample, of 69 levels of 25 defects, was repeated in HSE06 in a cell about twice as large, at one k-point. In gaps over 2 eV the levels moved by 0.3% of the gap on average, the relaxation energies by 1.5% of their mean and the barriers by 5% of theirs. In narrower gaps those were 1.3%, 7% and 27%, the last mostly in a few cases. Cross-sections typically moved under twofold, but at worst by over 10⁵ (in Ge). By the later, fuller set of those repeats, about one in nine distances between the minima, and one in seven Huang–Rhys factors, moved by 10% or more. Searching 26 crossings in all coordinates changed their barriers by about 20% of their mean, and lowered 5 by over 0.1 eV. In a small cell, VASP's HSE06 repeated 172 sums of the two relaxation energies to 0.3% of their mean in the wider gaps, and to 0.5% in the narrower. In one more it ended in another electronic state, and was 55% higher. A barrier that rests on an extended curve is rough. Searching 61 defects again, with three times the random moves, found a lower state at 7 of their 183 stable charges (4%).", "definitions": "Q is the mass-weighted distance along the straight line from the higher charge's minimum (x = 0) to the lower's (x = 1). A charge's relaxation energy is its energy at the other's structure above its own minimum. Its phonon energy is from the cell's curvature along Q about that minimum, and its Huang–Rhys factor counts the phonons in its relaxation. A barrier on the curves is the least classical energy at which the two states meet, with the carrier at its band's edge. Tunnelling or a crossing off the line can make a real activation energy far lower, and a repulsive centre's field adds to it. Marcus's is (released − λ)²/4λ, for the mean relaxation energy λ, where the two are within twofold. A capture is inverted if it releases more than the final charge's relaxation energy. Light's energies are vertical ones, between the level and that band's edge. They're given where they lie in the gap and both charges keep the carrier on the defect, and don't show that it glows. A width is at half height, for a Gaussian. It takes one vibration along the line for all those in the cell, and so is narrower than they would give wherever soft and stiff ones both take part. A cross-section is for direct capture by many phonons alone, into one final structure, and is the coefficient over √(3kT/m), with the density-of-states mass. It leaves out capture through excited or hydrogen-like states, other vibrations, Auger capture and light, so a real one can be far larger. The carrier is taken to be in its band, though many oxides trap holes by themselves. A host's atom between the sites, with an empty site beside it, has sometimes just swung aside by about 1 Å, with its bonds whole. A small v is a vacancy.", "notes_with_values_in_HSE06_unless_they_name_another_method": ["In this host HSE06 traps a hole with no defect, about 0.11 eV from its band's edge. So a defect binds one only by as much as its level is deeper than that.", "Some of these results are doubtful; see the notes after them."], "band_gap_eV": {"HSE06": 5.72, "DD-r²SCAN": 6.58, "HISS": 6.58, "r²SCAN": 4.59}, "level_above_valence_band_eV": {"HSE06": 0.89, "DD-r²SCAN": 1.36, "HISS": 1.38, "r²SCAN": 0.29}, "distance_between_the_minima_u½Å": {"HSE06": 2.92, "DD-r²SCAN": 2.92, "HISS": 2.94, "r²SCAN": 2.64}, "longest_move_of_an_atom_Å": {"HSE06": 0.3, "DD-r²SCAN": 0.28, "HISS": 0.28, "r²SCAN": 0.25}, "part_of_each_relaxation_energy_from_ions_beyond_the_cell_eV": 0.28, "states": [{"charge": 0, "net_spin_μB": 1, "structure_in_HSE06": "One O lies between the sites, with 1 O at 1.44 Å, 3 Hf at 2.08 to 2.80 Å and 1 Ba at 2.69 Å. One Ba lies 0.57 Å from a 7-fold site of Hf, with 9 O at 2.41 to 3.37 Å. One La lies on a 7-fold site of Hf, with 8 O at 2.25 to 3.23 Å. A 3-fold site of O is empty, 1.20 Å from the O, 1.51 Å from the Ba and 5.24 Å from the La.", "relaxation_is_a_rough_one_from_an_extended_curve_in": "HSE06, DD-r²SCAN and r²SCAN", "relaxation_energy_eV": {"HSE06": 1.07, "DD-r²SCAN": 1.24, "HISS": 1.33, "r²SCAN": 0.7}, "phonon_energy_meV": {"HSE06": 30, "DD-r²SCAN": 32, "HISS": 33, "r²SCAN": 25}, "Huang_Rhys_factor": {"HSE06": 29.0, "DD-r²SCAN": 34.0, "HISS": 36.0, "r²SCAN": 20.0}}, {"charge": -1, "net_spin_μB": 0, "structure_in_HSE06": "One O lies between the sites, with 1 O at 1.44 Å, 3 Hf at 2.08 to 2.79 Å and 1 Ba at 2.69 Å. One Ba lies 0.60 Å from a 7-fold site of Hf, with 9 O at 2.37 to 3.32 Å. One La lies on a 7-fold site of Hf, with 7 O at 2.26 to 2.46 Å. A 3-fold site of O is empty, 1.22 Å from the O, 1.48 Å from the Ba and 5.23 Å from the La.", "relaxation_energy_eV": {"HSE06": 1.44, "DD-r²SCAN": 1.45, "HISS": 1.5, "r²SCAN": 1.17}, "phonon_energy_meV": {"HSE06": 33, "DD-r²SCAN": 34, "HISS": 35, "r²SCAN": 32}, "Huang_Rhys_factor": {"HSE06": 38.0, "DD-r²SCAN": 37.0, "HISS": 38.0, "r²SCAN": 31.0}}], "electron_capture": {"reaction": "Ba_Hf–La_Hf(0) + e⁻ → Ba_Hf–La_Hf(-1)", "centre": "neutral", "energy_released_eV": {"HSE06": 4.83, "DD-r²SCAN": 5.22, "HISS": 5.2, "r²SCAN": 4.3}, "barrier_rests_on_an_extended_curve_in": "r²SCAN", "Marcus's_barrier_eV": {"HSE06": "over 2.5", "DD-r²SCAN": "over 2.5", "HISS": "over 2.5", "r²SCAN": "over 2.5"}, "emitted_light_eV": {"HSE06": 3.39, "DD-r²SCAN": 3.77, "HISS": 3.7, "r²SCAN": 3.13}, "its_width_at_0_K_eV": {"HSE06": 0.61, "DD-r²SCAN": 0.6, "HISS": 0.6, "r²SCAN": 0.58}, "absorbed_light_that_frees_the_carrier_eV": {"HISS": 6.53}, "doubts_on_the_cross_section": "In HSE06 the capture releases over three times its relaxation energy, where one vibration gives far too little, and other routes usually take over. The coupling along the line is very weak, as it is where symmetry forbids it, so other vibrations, or a band just past the edge, may carry the capture.", "direct_multiphonon_cross_section_at_300_K_cm²": {"HSE06": "under 1e-24", "DD-r²SCAN": "under 1e-24", "HISS": "under 1e-24", "r²SCAN": "under 1e-24"}, "in_HSE06": {"coupling_eV_per_u½Å": 0.0036, "coupling_taken_at": "Ba_Hf–La_Hf(0)", "Sommerfeld_factor_at_300_K": 1.0}}, "hole_capture": {"reaction": "Ba_Hf–La_Hf(-1) + h⁺ → Ba_Hf–La_Hf(0)", "centre": "attractive", "energy_released_eV": {"HSE06": 0.89, "DD-r²SCAN": 1.36, "HISS": 1.38, "r²SCAN": 0.29}, "barrier_rests_on_an_extended_curve_in": "HSE06, DD-r²SCAN and r²SCAN", "barrier_on_the_curves_eV": {"HSE06": 0.01, "DD-r²SCAN": 0.0, "HISS": 0.0, "r²SCAN": 0.07}, "Marcus's_barrier_eV": {"HSE06": 0.03, "DD-r²SCAN": 0.0, "HISS": 0.0, "r²SCAN": 0.11}, "absorbed_light_that_frees_the_carrier_eV": {"HSE06": 2.33, "DD-r²SCAN": 2.81, "HISS": 2.87, "r²SCAN": 1.46}, "doubts_on_the_cross_section": "A value over 1.4e-14 cm² passes what s-wave scattering allows at 300 K, so it only shows that the capture is very fast.", "direct_multiphonon_cross_section_at_300_K_cm²": {"HSE06": 6e-13, "DD-r²SCAN": 7.4e-13, "HISS": 8.2e-13, "r²SCAN": 6.8e-14}, "its_range_among_the_hybrids_in_decades": 0.1, "in_HSE06": {"coupling_eV_per_u½Å": 0.041, "coupling_taken_at": "Ba_Hf–La_Hf(0)", "Sommerfeld_factor_at_300_K": 15.0, "coefficient_at_300_K_cm³_per_s": 3.9e-06, "cross_section_cm²": {"150 K": 1.3e-12, "450 K": 3.6e-13}, "its_activation_energy_near_300_K_eV": -0.03}}, "agreement_between_methods": {"the_level_lies": {"in the gap's lower half": "HSE06, DD-r²SCAN, HISS and r²SCAN"}, "the_lower_barrier_on_the_curves_is": {"the hole's": "HSE06, DD-r²SCAN, HISS and r²SCAN"}, "the_electron's_capture_is": {"inverted": "HSE06, DD-r²SCAN, HISS and r²SCAN"}, "the_hole's_capture_is": {"not inverted": "HSE06 and r²SCAN", "inverted": "DD-r²SCAN and HISS"}, "range_of_λ_among_the_hybrids_as_percent_of_its_mean": 12}, "atoms_in_HSE06": {"orbital_that_takes_the_carrier": "By Löwdin's projections at x = 0.5 and one k-point, which can make like atoms differ, it has 56% on O8 (mostly p) and 16% on O11 (mostly p), and 8% on the half of the atoms that is furthest from the defect.", "bonds_and_near_distances_that_change_most_Å_from_0_to_-1": ["O8–O11 2.31 → 2.65", "Hf3–O8 2.270 → 2.065", "Hf4–O8 2.079 → 1.941", "O8–La1 3.232 → 3.365", "Hf4–O12 2.162 → 2.267", "Hf5–O11 2.179 → 2.099", "Hf4–O13 2.102 → 2.182"], "columns": "atom | place at x = 0, in Å from the defect's middle | move to x = 1, in Å | moments at x = 0 and 1, in μB | Bader charges likewise", "nearest_atoms": ["O1 | 2.10 -1.29 0.55 | 0.02 -0.01 0.01 | 0.00 0.00 | -0.78 -0.78", "Ba1 | -0.24 -0.22 -0.21 | 0.01 -0.04 0.01 | 0.05 0.00 | 1.59 1.57", "La1 | -2.86 2.49 -0.50 | 0.01 -0.01 0.00 | 0.00 0.00 | 2.19 2.19", "O2 | 3.39 -1.32 1.19 | 0.03 0.00 0.00 | 0.00 0.00 | -0.74 -0.74", "Hf1 | 2.22 -2.83 -0.84 | 0.01 0.00 0.00 | 0.00 0.00 | 2.73 2.73", "Hf2 | 1.77 -0.24 2.38 | 0.00 0.02 -0.01 | 0.00 0.00 | 2.70 2.70", "O3 | -4.90 1.61 -0.86 | 0.00 0.01 0.01 | 0.00 0.00 | -1.35 -1.35", "O4 | -2.15 1.09 1.16 | 0.00 0.00 0.01 | 0.00 0.00 | -1.38 -1.38", "O5 | -4.10 4.34 0.20 | 0.00 0.00 0.00 | 0.00 0.00 | -1.35 -1.35", "O6 | -1.65 1.05 -1.97 | -0.06 -0.02 0.00 | 0.01 0.00 | -1.37 -1.38", "O7 | -1.54 -1.60 -1.70 | -0.01 -0.01 -0.01 | 0.00 0.00 | -1.38 -1.38", "O8 | 0.34 2.10 -0.64 | 0.11 -0.19 -0.20 | 0.66 0.00 | -0.92 -1.34", "O9 | -1.70 3.81 1.21 | 0.01 0.00 0.00 | 0.00 0.00 | -1.40 -1.40", "O10 | -1.25 3.92 -1.67 | 0.00 0.00 0.02 | 0.01 0.00 | -1.39 -1.40", "Hf3 | -0.26 2.33 -2.81 | 0.03 -0.05 0.06 | 0.00 0.00 | 2.76 2.76", "Hf4 | 2.32 2.74 -0.53 | -0.13 -0.01 -0.03 | 0.00 0.00 | 2.74 2.73", "O11 | 1.01 4.17 0.12 | 0.06 0.12 0.03 | 0.21 0.00 | -1.24 -1.36", "O12 | 3.34 3.75 1.08 | 0.01 0.00 0.02 | 0.00 0.00 | -1.41 -1.42", "Hf5 | 1.72 4.82 2.08 | 0.00 0.01 -0.01 | 0.01 0.00 | 2.76 2.75", "O13 | 3.81 3.84 -1.52 | -0.01 0.00 -0.01 | 0.00 0.00 | -1.40 -1.41"]}, "curves_in_HSE06": {"columns": "x | Q in u½Å | the cell's energy in eV above its own minimum, of Ba_Hf–La_Hf(0) | of Ba_Hf–La_Hf(-1). Brackets mark a point that the curve leaves out, as one charge's electrons are changing their state there or before it, and a dash one that wasn't obtained.", "points": ["-1.59 | -4.64 | 2.609 | (7.513)", "-1.18 | -3.44 | 1.407 | 5.445", "-0.39 | -1.14 | 0.150 | 2.239", "0.00 | 0.00 | 0.000 | 1.156", "0.25 | 0.73 | 0.058 | 0.649", "0.50 | 1.46 | 0.222 | 0.288", "0.75 | 2.19 | 0.461 | 0.072", "1.00 | 2.92 | (0.660) | 0.000", "1.35 | 3.94 | (0.833) | 0.138", "1.73 | 5.05 | (1.284) | 0.596", "2.12 | 6.20 | – | 1.394", "2.54 | 7.43 | – | 2.592"]}, "host_crystal": {"primitive_cell_Å": ["5.1136 0.0000 -0.0068", "0.0000 5.1816 0.0000", "-0.8647 0.0000 5.2237"], "supercell_matrix": [[-1, 2, -1], [1, 2, 1], [2, -1, -1]], "nearest_image_Å": 12.4, "means_over_directions_in_r²SCAN": {"optical_permittivity": 4.55, "static_permittivity": 17.6, "mean_longitudinal_optical_phonon_meV": 83}, "masses_of_one_band_and_valley_in_HSE06": {"electron": {"density_of_states": 1.6, "harmonic_mean": 1.3}, "hole": {"density_of_states": 3.1, "harmonic_mean": 2.7}}}, "notes_on_the_results": {"notes_with_values_in_HSE06_unless_they_name_another_method": ["The search for starts, in HSE06 or r²SCAN, met a state well under its own lowest Ba_Hf–La_Hf(0), at this charge or another, in which the host had rearranged further or another defect had formed. That state wasn't taken as a start."]}, "run_times": ["HSE06 relaxation and search for lower electronic states in our DFT code, 3 runs (144 atoms): 31 to 36 s each on one H100.", "HSE06 in our DFT code: both charges' relaxations, the points of both curves, and the searches for lower electronic states (144 atoms): 231 s on one H100.", "HSE06 relaxation of the perfect supercell, and band edges in the primitive cell, in our DFT code (144 atoms): 19 s on one H200.", "HSE06 electron–phonon couplings with the band edges in our DFT code (144 atoms): 124 s on one H100.", "DD-r²SCAN in our DFT code: both charges' relaxations, the points of both curves, and the searches for lower electronic states (144 atoms): 335 s on one H100.", "DD-r²SCAN relaxation of the perfect supercell, and band edges in the primitive cell, in our DFT code (144 atoms): 17 s on one H200.", "HISS in our DFT code: both charges' relaxations, the points of both curves, and the searches for lower electronic states (144 atoms): 349 s on one H100.", "HISS relaxation of the perfect supercell, and band edges in the primitive cell, in our DFT code (144 atoms): 49 s on one H200.", "r²SCAN in our DFT code: both charges' relaxations, the points of both curves, and the searches for lower electronic states (144 atoms): 1,298 s on 32 vCPUs (AMD EPYC 9755).", "r²SCAN relaxation of the perfect supercell, and band edges in the primitive cell, in our DFT code (144 atoms): 20 s on 32 vCPUs (AMD EPYC)."]}